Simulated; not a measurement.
{"formula": "ZrSeSBr2", "space_group": "P-1", "property": "spin–orbit splittings at the band edges", "method": {"name": "r²SCAN with spin–orbit coupling", "program": "dft", "known_error": "In our tests on 11 semiconductors with no atom heavier than tellurium, r²SCAN's split-off energies were typically 5% under the measured ones (in Carrier and Wei, arXiv:cond-mat/0403409), while its gaps are usually too narrow, and its spin splittings have had only one test against measurement (Sakano et al., arXiv:1205.3005)."}, "notes": ["The bands, and so the gap, were made self-consistent with spin–orbit coupling, with no atom moved.", "The crystal has an inversion, which with time reversal keeps every level twofold, so no band's spins are split.", "Coordinates of k are in the reciprocal axes of the conventional cell.", "The remaining notes are on the crystal's structure and ground state.", "The gap in r²SCAN+rVV10 is typically 20 to 30% too narrow, by our tests."], "values": {"r²SCAN_gap_without_the_coupling_eV": 1.55, "r²SCAN_gap_with_the_coupling_eV": 1.54, "valence_top_at": "near k = (0.42, 0.08, 0.58)", "conduction_bottom_at": "Γ", "valence_spin_splitting_meV": 0, "valence_spin_splitting_coefficient_α_eV_Å": 0, "conduction_spin_splitting_meV": 0, "conduction_spin_splitting_coefficient_α_eV_Å": 0}, "structure": {"cell": {"a": 6.764, "b": 6.998, "c": 7.371, "alpha": 67.93, "beta": 66.68, "gamma": 61.13}, "sites": [["Zr", "2i", 0.1387, 0.2187, 0.0009], ["Se", "2i", 0.0739, 0.5824, 0.6713], ["S", "2i", 0.2353, 0.4738, 0.1041], ["Br", "2i", 0.1897, 0.9766, 0.7596], ["Br", "2i", 0.3978, 0.8549, 0.24]], "relaxed_in": "r²SCAN+rVV10", "starting_structure": "a calculated one from the Open Quantum Materials Database"}, "ground_state": {"method": "r²SCAN+rVV10", "program": "dft", "energy_above_hull_meV_per_atom": 11, "magnetic_order": "none"}, "notes_on_the_results": {"notes": ["Without the coupling, neither edge is a threefold level that lies clear of the other bands, so no split-off energy is given."]}, "run_times": {"this_property": ["r²SCAN single point (10 atoms, 48 k-points): 12 s on 4 vCPUs (AMD EPYC).", "r²SCAN single point (10 atoms, 168 k-points): 8 s on 16 vCPUs (AMD EPYC).", "r²SCAN single point with band energies (10 atoms, 48 k-points, bands at 125 k-points): 5 s on 16 vCPUs (AMD EPYC).", "r²SCAN single point with band energies, 2 runs (10 atoms, 48 k-points): 16 s (bands at 30 k-points) and 17 s (bands at 45 k-points) on 4 vCPUs (AMD EPYC).", "r²SCAN+SOC single point with band energies (10 atoms, 48 k-points, with a search for the band edges over many further k-points): 16 s on 16 vCPUs (AMD EPYC).", "Together these used 11 vCPU-minutes."]}}